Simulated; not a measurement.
{"formula": "La2FeAuC", "space_group": "P4/mmm", "property": "orbital make-up of the electronic states", "method": {"name": "r²SCAN, with Löwdin's projections of the states", "program": "our DFT code", "known_error": "In our tests on 61 crystals, our DFT code and VASP agreed within 0.05 eV on a centre and 1 point on a share nine times in ten, but another choice of orbitals often changes a share by 10 to 60% of itself, and typically moves a centre by 0.1 eV, or by 0.3 for an early metal's d and 0.7 for a metal's p."}, "notes": ["Our DFT code projects the states on free atoms' orbitals, made orthogonal by Löwdin's method, and our own script averages over energy, so counts and shares are approximate.", "A shell's centre is the mean energy of the middle 80% of its filled states, over all its element's atoms, and its marks are the means around their 10% and 90% points. Its count includes its share of the bonds, so a formally empty shell has one too.", "Energies are from the Fermi level, and states are counted down to −12 eV, or −17 for La 5d and C 2p. A shell may have gaps between its marks, so its centre is a mean and needn't be a level. Weight in a distant band can pull a mark far out, and the centre too.", "Densities of states are of both spins, and are converged to about 5%, except beside narrow peaks and in dips. Those at the Fermi level are averaged over about 0.1 eV, so beside a steep edge they take in its tail.", "The rest of the states lies in shells that aren't named, such as most elements' outer s, or in no orbital, as between the atoms. Most metals' empty p shells aren't projected on, so their neighbours' counts and shares take in part of that weight.", "The d shell of La is wide enough to take in part of the neighbours' states, so its weight in the filled states and at the Fermi level can be too high.", "The f shell of La is empty in the free atom, so its count is mixed in from other states, and its weight in the filled states and at the Fermi level depends much on the projection.", "These states are calculated without spin–orbit coupling, which would split Au 5d.", "The remaining notes are on the crystal's structure and ground state.", "r²SCAN puts the magnetic metals Cr, Fe and Co too low in energy beside many of their compounds, so one that has been made can seem unstable, most of all where that element is among its competing phases.", "r²SCAN can give a metal moments that are too large, or that the real one lacks, and can choose the wrong order."], "structure": {"cell": {"a": 5.359, "c": 3.776}, "sites": [["La", "2e", 0, 0.5, 0.5], ["Fe", "1a", 0, 0, 0], ["Au", "1c", 0.5, 0.5, 0], ["C", "1b", 0, 0, 0.5]], "relaxed_in": "r²SCAN", "starting_structure": "a calculated one from the Alexandria database"}, "values": {"filled_shells": {"La 5d": {"electrons_per_atom": 2.1, "centre_eV": -2.38, "lower_mark_eV": null, "upper_mark_eV": -0.4}, "La 4f": {"electrons_per_atom": 0.2, "centre_eV": -2.05, "lower_mark_eV": -5.3, "upper_mark_eV": -0.4}, "Fe 3d": {"electrons_per_atom": 6.6, "centre_eV": -2.31, "lower_mark_eV": -4.2, "upper_mark_eV": -0.7}, "Au 5d": {"electrons_per_atom": 9.6, "centre_eV": -4.85, "lower_mark_eV": -5.1, "upper_mark_eV": -4.4}, "C 2p": {"electrons_per_atom": 3.4, "centre_eV": -2.65, "lower_mark_eV": -4.7, "upper_mark_eV": -1.0}}, "states_at_the_fermi_level_per_eV_per_atom": 0.56, "mean_states_per_eV_per_atom_in_ranges_from_the_fermi_level": {"−1.5 to 0 eV": 0.7, "−0.3 to 0 eV": 0.38, "0 to 0.3 eV": 0.78, "0 to 1.5 eV": 0.75}, "shares_at_the_fermi_level_percent": {"La 5d": 54, "Fe 3d": 17, "La 4f": 5, "Au 5d": 3, "C 2p": 2, "the rest": 19}, "states_at_the_fermi_level_per_eV_per_atom_of_its_element": {"La 5d": 0.75, "La 4f": 0.072, "Fe 3d": 0.47, "Au 5d": 0.091, "C 2p": 0.06}}, "ground_state": {"method": "r²SCAN", "program": "our DFT code", "energy_above_hull_meV_per_atom": 55, "magnetic_order": "antiferromagnetic"}, "notes_on_the_results": {"notes": ["Part of La 5d lies far down, among the s bands, which pull its lower mark down to −6.3 eV, so that isn't given as a value.", "Within 1.5 eV of the Fermi level the density of states, per eV and atom and averaged over about 0.1 eV, is highest (1.25) at −0.75 eV. It stays above half of that from −1.83 to −0.48 eV, which reaches beyond those 1.5 eV. Within 1.5 eV of the Fermi level it is lowest (0.36) at −0.25 eV."]}, "run_times": {"this_property": ["Our DFT code, r²SCAN single point with density of states (10 atoms, 245 k-points, 1,296-point k-mesh for the density of states, spin-polarised): 24 s on 16 vCPUs (AMD EPYC)."]}}